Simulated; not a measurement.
{"formula": "Rb3Sr2CaCl9", "space_group": "P-3m1", "property": "electric field gradients and quadrupole couplings", "method": {"name": "r²SCAN+rVV10", "program": "dft", "known_error": "In our tests on 74 crystals, 83 quadrupole couplings of various elements lay typically 10% from the measured ones, and within 25% four times in five, though small ones can be far off."}, "notes": ["The gradients are for atoms at rest. Vzz is the tensor's principal value of largest size. A coupling is the size of eQVzz/h, for the isotope's tabulated quadrupole moment Q (Stone, IAEA, INDC(NDS)-0833, 2021). A site's number counts its element's sites in the structure's order.", "The remaining notes are on the crystal's structure and ground state.", "The gap of a halide in r²SCAN+rVV10 is typically 25 to 35% too narrow, by our tests."], "values": {"sites": {"Rb1": {"Vzz_1e21_V_per_m2": 0.027, "asymmetry": 0.0, "isotope": "87Rb", "quadrupole_coupling_size_MHz": 0.088, "highest_NQR_line_MHz": 0.044}, "Rb2": {"Vzz_1e21_V_per_m2": 0.057, "asymmetry": 0.0, "isotope": "87Rb", "quadrupole_coupling_size_MHz": 0.183, "highest_NQR_line_MHz": 0.091}, "Sr": {"Vzz_1e21_V_per_m2": -0.32, "asymmetry": 0.0, "isotope": "87Sr", "quadrupole_coupling_size_MHz": 2.39, "highest_NQR_line_MHz": 0.398}, "Ca": {"Vzz_1e21_V_per_m2": 0.153, "asymmetry": 0.0, "isotope": "43Ca", "quadrupole_coupling_size_MHz": 0.151, "highest_NQR_line_MHz": 0.032}, "Cl1": {"Vzz_1e21_V_per_m2": 0.84, "asymmetry": 0.4, "Vzz_axis": "at 16° to its shortest bond (to Sr)", "isotope": "35Cl", "quadrupole_coupling_size_MHz": 1.65, "highest_NQR_line_MHz": 0.849}, "Cl2": {"Vzz_1e21_V_per_m2": 1.58, "asymmetry": 0.03, "Vzz_axis": "along its bonds to Ca and Sr", "isotope": "35Cl", "quadrupole_coupling_size_MHz": 3.12, "highest_NQR_line_MHz": 1.56}}}, "structure": {"cell": {"a": 7.785, "c": 9.571}, "sites": [["Rb", "1a", 0, 0, 0], ["Rb", "2d", "1/3", "2/3", 0.3393], ["Sr", "2d", "1/3", "2/3", 0.8267], ["Ca", "1b", 0, 0, 0.5], ["Cl", "3e", 0.5, 0, 0], ["Cl", "6i", 0.1626, 0.8374, 0.6596]], "relaxed_in": "r²SCAN+rVV10", "starting_structure": "a calculated one from the Alexandria database"}, "ground_state": {"method": "r²SCAN+rVV10", "program": "dft", "energy_above_hull_meV_per_atom": 74, "magnetic_order": "none"}, "notes_on_the_results": {"notes": ["By Löwdin's projections, Cl1's p orbital along the axis of Vzz holds 1.83 electrons, and the two across it 1.88 each on average; Cl2's p orbital along the axis of Vzz holds 1.82 electrons, and the two across it 1.89 each on average. These counts move charge from anions to cations, so they compare only between sites with like neighbours, and to about 0.03 electron. In our tests an imbalance of under 0.2 electron followed the gradient poorly."]}, "run_times": {"this_property": ["r²SCAN+rVV10 single point with electric field gradients (15 atoms, 100 k-points): 27 s on 4 vCPUs (Intel Xeon).", "r²SCAN+rVV10 single point (15 atoms, 100 k-points): 36 s on 4 vCPUs (Intel Xeon).", "Together these used 4.2 vCPU-minutes."]}}